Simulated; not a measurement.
{"material": "amorphous Y₀.₈La₀.₂O₁.₅ on 4H-SiC", "family": "amorphous insulators on GaN and silicon carbide", "design": {"channel": "4H-SiC", "host": "Y", "guest": "La", "share": 0.2, "nitrogen": 0}, "what": "one cell of amorphous Y₀.₈La₀.₂O₁.₅", "formula": "La8Y32O60", "method": "Quenched from the melt with the learned potential PET-MAD, which also gave the vibrations, and relaxed with its cell in r²SCAN (our DFT code). The gap with vibrations is from one snapshot, so its difference from the gap at rest is noisy. A gap is at Γ. It passes over one filled level for every 20 anions, and up to as many empty ones that are spread over fewer than ten atoms. The optical permittivity is from r²SCAN in VASP.", "check_against_measurements": {"summary": "Barriers for holes were compared with 18 photoemission values from three groups, mostly of simple oxides on GaN. A change of insulator within one group's values was 0.63 eV off, against 1.03 eV for predicting no change, but among the metal oxides alone it was hardly better than predicting no change. Barriers for electrons failed the same check (1.6 eV off, no better than no change), and oxynitrides, the interface's own dipole and the other properties are unchecked.", "properties": {"barrier for holes": {"bar": "missed, with an error in a change of 0.63 eV, where 0.5 was allowed and predicting no change gives 1.03", "least_change_taken_as_resolved": "0.65 eV"}}, "failed": {"barrier for electrons": "an error in a change of 1.63 eV, against a bar of 0.50 and 1.60 for predicting no change"}}, "known_limit": "Against 12 measured cases on GaN and SiC, ten of this method's conduction edges were within about 0.8 eV, as often high as low. MgO's was about 3 eV too low, and that of an oxide of Al and Ti 1.5 eV too high. So a change in the barrier for electrons between insulators was no better than predicting none.", "caveats": ["By our own rule, a cell is partly crystallised if its cations' strongest Bragg peak is over half a perfect crystal's. Glassy ones have 0.15 to 0.4 of it, and some lie between.", "The hybrid's gaps of these glasses can miss those of real films by about 2 eV either way. Silica's is 9.9 eV against a measured 8.9 (Afanas'ev and Stesmans, 2000), and MgO's barriers on GaN are 2.3 eV for holes and 0.1 for electrons, against a measured 1.2 and 2.8 (Supardan and colleagues, 2019)."], "quench_ps": 13.8, "partly_crystallised": true, "density_g_cm3": 5.0, "optical_permittivity_zz": 3.721, "gap_ev": {"r2scan": 3.882, "hse06": 4.865, "dielectric_dependent_pbe0": 5.762, "dielectric_dependent_pbe0_with_vibrations": 5.406}, "cations": {"La": {"anions_around": 6.125, "median_bond_angstrom": 2.461}, "Y": {"anions_around": 5.906, "median_bond_angstrom": 2.265}}, "largest_force_left_ev_angstrom": 0.046, "structure_from_learned_potential": {"lattice_angstrom": [[11.779, 0.0, 0.0], [0.0, 11.779, 0.0], [0.0, 0.0, 11.779]], "sites_fractional": [["La", 0.9399, 0.2781, 0.1345], ["Y", 0.39, 0.0682, 0.7032], ["La", 0.2373, 0.253, 0.2244], ["Y", 0.2133, 0.7753, 0.6997], ["Y", 0.3926, 0.9493, 0.0989], ["O", 0.9913, 0.0472, 0.8313], ["O", 0.8784, 0.6646, 0.7837], ["Y", 0.6423, 0.9562, 0.5847], ["O", 0.093, 0.4235, 0.5845], ["O", 0.0835, 0.6813, 0.6008], ["O", 0.8226, 0.5071, 0.5981], ["O", 0.664, 0.7761, 0.5527], ["O", 0.9136, 0.3622, 0.3264], ["Y", 0.5212, 0.2581, 0.1416], ["O", 0.068, 0.6772, 0.1061], ["O", 0.6212, 0.3527, 0.5117], ["O", 0.859, 0.1186, 0.2313], ["O", 0.492, 0.8793, 0.4012], ["Y", 0.1561, 0.5508, 0.2219], ["O", 0.4978, 0.8106, 0.0252], ["Y", 0.6854, 0.7838, 0.01], ["O", 0.7393, 0.987, 0.9642], ["La", 0.2157, 0.4377, 0.9605], ["O", 0.8715, 0.1867, 0.4927], ["Y", 0.9136, 0.1241, 0.6739], ["O", 0.2805, 0.1894, 0.8117], ["Y", 0.4314, 0.2796, 0.8765], ["Y", 0.352, 0.7667, 0.3742], ["O", 0.53, 0.6703, 0.3046], ["O", 0.7016, 0.2779, 0.1738], ["O", 0.5459, 0.9821, 0.749], ["O", 0.351, 0.4225, 0.5611], ["O", 0.523, 0.2412, 0.7197], ["Y", 0.9068, 0.7638, 0.191], ["O", 0.7325, 0.8542, 0.1875], ["Y", 0.7087, 0.4752, 0.142], ["Y", 0.4628, 0.2639, 0.5333], ["Y", 0.0356, 0.2901, 0.4513], ["O", 0.5117, 0.451, 0.1777], ["O", 0.5079, 0.0828, 0.5373], ["Y", 0.2075, 0.5358, 0.4833], ["O", 0.333, 0.4233, 0.7996], ["O", 0.8483, 0.7345, 0.3838], ["O", 0.8475, 0.4115, 0.025], ["O", 0.1951, 0.9287, 0.0708], ["Y", 0.1438, 0.9889, 0.2387], ["Y", 0.2027, 0.755, 0.0114], ["Y", 0.4828, 0.0529, 0.3529], ["O", 0.3621, 0.9751, 0.9093], ["O", 0.7813, 0.9938, 0.7025], ["Y", 0.7208, 0.0368, 0.1404], ["O", 0.0996, 0.1315, 0.3667], ["O", 0.1107, 0.1478, 0.1124], ["Y", 0.1644, 0.04, 0.5264], ["O", 0.7001, 0.4749, 0.333], ["O", 0.3498, 0.2942, 0.0521], ["O", 0.348, 0.7018, 0.8074], ["O", 0.3247, 0.6687, 0.5623], ["O", 0.2596, 0.9469, 0.6631], ["Y", 0.4749, 0.8354, 0.8443], ["Y", 0.4579, 0.6419, 0.1295], ["Y", 0.6605, 0.7965, 0.3612], ["O", 0.3348, 0.7893, 0.1855], ["O", 0.173, 0.3868, 0.3549], ["O", 0.8586, 0.5848, 0.1903], ["O", 0.7043, 0.9936, 0.4003], ["La", 0.9008, 0.8735, 0.8358], ["Y", 0.9869, 0.5468, 0.6843], ["Y", 0.2191, 0.3069, 0.6705], ["Y", 0.8898, 0.0279, 0.3902], ["O", 0.1949, 0.8788, 0.41], ["O", 0.0642, 0.4961, 0.8479], ["O", 0.3111, 0.5816, 0.3277], ["O", 0.6322, 0.6167, 0.0547], ["O", 0.574, 0.2059, 0.9646], ["O", 0.541, 0.0599, 0.1726], ["O", 0.4794, 0.2519, 0.3379], ["O", 0.6502, 0.7706, 0.8261], ["O", 0.9903, 0.8976, 0.2892], ["Y", 0.8671, 0.5466, 0.3742], ["La", 0.9298, 0.5766, 0.9745], ["La", 0.5039, 0.4871, 0.3681], ["Y", 0.0273, 0.7887, 0.4504], ["O", 0.2999, 0.1753, 0.568], ["O", 0.2846, 0.5859, 0.0609], ["O", 0.3206, 0.0574, 0.2518], ["O", 0.0591, 0.6135, 0.3702], ["O", 0.5898, 0.5274, 0.7115], ["O", 0.114, 0.8186, 0.857], ["Y", 0.7144, 0.6645, 0.688], ["La", 0.735, 0.2727, 0.3689], ["O", 0.7839, 0.2348, 0.7513], ["La", 0.1641, 0.0496, 0.9175], ["Y", 0.6959, 0.3762, 0.6718], ["Y", 0.6702, 0.1067, 0.8345], ["Y", 0.4092, 0.5555, 0.6942], ["O", 0.8722, 0.7708, 0.0042], ["O", 0.109, 0.399, 0.1214], ["O", 0.0797, 0.1909, 0.6168], ["O", 0.9915, 0.9577, 0.5407]]}, "structure_after_r2scan": {"lattice_angstrom": [[11.867, 0.082, -0.007], [0.082, 11.738, 0.096], [-0.007, 0.096, 11.721]], "sites_fractional": [["La", 0.9405, 0.2797, 0.1342], ["Y", 0.3865, 0.0635, 0.7062], ["La", 0.234, 0.2522, 0.2224], ["Y", 0.2132, 0.7717, 0.7012], ["Y", 0.3936, 0.9541, 0.0966], ["O", 0.9897, 0.0447, 0.8287], ["O", 0.8802, 0.6646, 0.7818], ["Y", 0.6393, 0.9535, 0.5839], ["O", 0.0924, 0.4229, 0.582], ["O", 0.0873, 0.6783, 0.6001], ["O", 0.824, 0.5056, 0.5992], ["O", 0.6664, 0.7741, 0.5527], ["O", 0.9135, 0.363, 0.3244], ["Y", 0.5208, 0.2619, 0.1434], ["O", 0.0686, 0.6819, 0.1088], ["O", 0.6203, 0.3487, 0.5143], ["O", 0.8584, 0.1184, 0.2292], ["O", 0.4941, 0.879, 0.4044], ["Y", 0.1577, 0.5512, 0.2226], ["O", 0.4978, 0.8142, 0.0262], ["Y", 0.6851, 0.7882, 0.0121], ["O", 0.7356, 0.9853, 0.9618], ["La", 0.221, 0.4436, 0.9592], ["O", 0.8733, 0.1853, 0.4897], ["Y", 0.9113, 0.1221, 0.672], ["O", 0.2745, 0.1887, 0.8134], ["Y", 0.4281, 0.2708, 0.8787], ["Y", 0.3549, 0.767, 0.3777], ["O", 0.53, 0.6722, 0.3078], ["O", 0.7005, 0.2783, 0.1725], ["O", 0.5441, 0.9765, 0.7476], ["O", 0.3509, 0.4212, 0.5622], ["O", 0.5177, 0.2276, 0.7235], ["Y", 0.9068, 0.767, 0.1912], ["O", 0.7337, 0.8602, 0.1877], ["Y", 0.7091, 0.4781, 0.1425], ["Y", 0.4626, 0.2604, 0.5369], ["Y", 0.0355, 0.2905, 0.4504], ["O", 0.5128, 0.4535, 0.1789], ["O", 0.5035, 0.0795, 0.5376], ["Y", 0.2081, 0.5364, 0.4836], ["O", 0.3374, 0.4198, 0.8002], ["O", 0.8501, 0.7367, 0.3839], ["O", 0.8459, 0.4159, 0.024], ["O", 0.1973, 0.9324, 0.0714], ["Y", 0.146, 0.9874, 0.2411], ["Y", 0.203, 0.7589, 0.0149], ["Y", 0.481, 0.0531, 0.3525], ["O", 0.3617, 0.9768, 0.905], ["O", 0.7791, 0.9928, 0.7], ["Y", 0.7183, 0.0451, 0.1346], ["O", 0.1019, 0.1333, 0.3644], ["O", 0.1087, 0.1506, 0.1071], ["Y", 0.163, 0.0392, 0.5278], ["O", 0.7019, 0.4762, 0.3347], ["O", 0.3504, 0.2947, 0.0538], ["O", 0.3508, 0.6982, 0.806], ["O", 0.3254, 0.6677, 0.5618], ["O", 0.2597, 0.9425, 0.6612], ["Y", 0.4745, 0.8315, 0.8444], ["Y", 0.4579, 0.6457, 0.1326], ["Y", 0.6611, 0.7978, 0.3606], ["O", 0.3376, 0.7949, 0.188], ["O", 0.1729, 0.3873, 0.3526], ["O", 0.8576, 0.5881, 0.1901], ["O", 0.7038, 0.9958, 0.4025], ["La", 0.9009, 0.8709, 0.833], ["Y", 0.9882, 0.5462, 0.6836], ["Y", 0.2174, 0.3053, 0.67], ["Y", 0.8873, 0.0249, 0.3886], ["O", 0.1954, 0.8787, 0.4095], ["O", 0.0685, 0.4963, 0.8454], ["O", 0.3117, 0.5837, 0.3282], ["O", 0.6308, 0.6207, 0.0579], ["O", 0.5733, 0.2003, 0.9676], ["O", 0.5403, 0.0606, 0.1735], ["O", 0.483, 0.2519, 0.3392], ["O", 0.6492, 0.7674, 0.8276], ["O", 0.9922, 0.8984, 0.2883], ["Y", 0.8678, 0.5474, 0.3736], ["La", 0.9362, 0.5777, 0.978], ["La", 0.5053, 0.4864, 0.3702], ["Y", 0.029, 0.7879, 0.4497], ["O", 0.2981, 0.1748, 0.5696], ["O", 0.2859, 0.59, 0.0644], ["O", 0.3206, 0.0598, 0.2511], ["O", 0.0589, 0.6138, 0.3695], ["O", 0.5911, 0.5262, 0.7089], ["O", 0.1138, 0.8132, 0.858], ["Y", 0.715, 0.6633, 0.6912], ["La", 0.7351, 0.2711, 0.3686], ["O", 0.7813, 0.2321, 0.7499], ["La", 0.1588, 0.0541, 0.9191], ["Y", 0.7007, 0.3787, 0.6696], ["Y", 0.6653, 0.1047, 0.8287], ["Y", 0.4115, 0.5529, 0.6936], ["O", 0.8708, 0.7708, 0.0038], ["O", 0.1062, 0.4056, 0.1162], ["O", 0.0782, 0.1895, 0.6165], ["O", 0.9928, 0.9559, 0.5406]]}, "run_times": ["r²SCAN and HSE06 on the channel's crystal in our DFT code (8 atoms): 8 s on 16 vCPUs (Intel Xeon).", "melt, quench and vibrations of the glass with PET-MAD, 6 runs (100 atoms): 1,432 to 2,539 s each on 4 vCPUs (AMD EPYC).", "r²SCAN relaxation of the glass in our DFT code, 6 runs (100 atoms): 116 to 353 s each on 16 vCPUs (AMD EPYC, Intel Xeon).", "levels of the glass in our DFT code, once with HSE06 and twice with dielectric-dependent PBE0, 6 runs (100 atoms): 245 to 661 s each on 16 vCPUs (AMD EPYC, Intel Xeon).", "melt and quench of the insulator on the channel with PET-MAD, 10 runs (270 atoms): 729 to 1,856 s each on 16 vCPUs (AMD EPYC, Intel Xeon).", "r²SCAN relaxation of the stack in our DFT code, 10 runs (366 atoms): 270 to 1,092 s each on 16 vCPUs (Intel Xeon)."]}